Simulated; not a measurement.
{"formula": "K3IrO4", "space_group": "I4/mmm", "property": "electric field gradients and quadrupole couplings", "method": {"name": "r²SCAN", "program": "dft", "known_error": "These runs use the DFT code's usual PAW data, as the ground state did."}, "notes": ["The gradients are for atoms at rest. Vzz is the tensor's principal value of largest size. A coupling is the size of eQVzz/h, for the isotope's tabulated quadrupole moment Q (Stone, IAEA, INDC(NDS)-0833, 2021). A site's number counts its element's sites in the structure's order.", "Spin–orbit coupling is left out, which can move the gradients at and beside Ir. In our tests it moved some heavy elements' by next to nothing, and Bi's in Bi₂Se₃ by over half.", "The gradients are those of the magnetic state, whose order, uneven filling of the orbitals or slight distortion can give a site a gradient or an asymmetry that the structure's symmetry forbids. Where it makes a site's atoms differ, the largest is given. An NQR line leaves out the hyperfine field of that order, which would split it.", "The gradient at Ir depends on how its open d shell is filled, which spin–orbit coupling, left out here, can change. In our tests on four salts of Fe with nearly degenerate d orbitals, the splittings were mostly 1.6 to 3 times too large.", "The remaining notes are on the crystal's structure and ground state.", "The magnetic orders were compared without spin–orbit coupling, which is strong on Ir, and can change which is lowest.", "r²SCAN can choose the wrong magnetic order, or give one to a crystal that really has none."], "caution": "The crystal's structure or ground state is in some doubt; see the notes after the results.", "structure": {"cell": {"a": 6.299, "c": 7.078}, "sites": [["K", "2a", 0, 0, 0], ["K", "4d", 0, 0.5, 0.25], ["Ir", "2b", 0, 0, 0.5], ["O", "8h", 0.2924, 0.2924, 0]], "relaxed_in": "r²SCAN", "starting_structure": "a calculated one from the Alexandria database"}, "values": {"sites": {"K1": {"Vzz_1e21_V_per_m2": 4.42, "asymmetry": 0.0, "isotope": "39K", "quadrupole_coupling_size_MHz": 6.44, "highest_NQR_line_MHz": 3.22}, "K2": {"Vzz_1e21_V_per_m2": 0.36, "asymmetry": 0.0, "isotope": "39K", "quadrupole_coupling_size_MHz": 0.52, "highest_NQR_line_MHz": 0.26}, "Ir": {"Vzz_1e21_V_per_m2": 26.7, "asymmetry": 0.0, "Vzz_axis": "along c", "isotope": "191Ir", "quadrupole_coupling_size_MHz": 527, "highest_NQR_line_MHz": 264}, "O": {"Vzz_1e21_V_per_m2": -2.33, "asymmetry": 0.13, "isotope": "17O", "quadrupole_coupling_size_MHz": 1.45, "highest_NQR_line_MHz": 0.432}}}, "ground_state": {"method": "r²SCAN", "program": "dft", "energy_above_hull_meV_per_atom": 0, "magnetic_order": "ferromagnetic", "kind_of_order_is_decided_in_this_method": false}, "notes_on_the_results": {"notes": ["By Löwdin's projections in the DFT code, Ir's d orbitals hold 6.86 electrons, and dxy + dx²−y² − (dxz + dyz)/2 − dz² is −1.16, with z along the axis of Vzz. These counts move charge from anions to cations, so they compare only between sites with like neighbours, and to about 0.03 electron. A positive imbalance makes Vzz more positive, but uneven p orbitals, which aren't counted, often outweigh it.", "The gradient at Ir is less sure than the known error says.", "The remaining notes are on the crystal's structure and ground state.", "The magnetic order is undecided, since the lowest states are too close to rank with confidence.", "The gap depends on the order: in r²SCAN and on the same k-points, another state, with opposed spins and no net moment, has a gap that is 0.19 eV wider.", "Without a U, the gap in r²SCAN of a compound with moments on an open d shell can be several times too narrow.", "We don't give the band gap with spin–orbit coupling, which is in doubt."]}, "run_times": {"this_property": ["r²SCAN single point with electric field gradients (8 atoms, 360 k-points, spin-polarised): 42 s on 4 vCPUs (Intel Xeon).", "r²SCAN single point (8 atoms, 360 k-points, spin-polarised): 14 s on 4 vCPUs (AMD EPYC).", "Together these used 3.7 vCPU-minutes."]}}